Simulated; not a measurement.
{"material": "WS₂ on SnSe₂", "family": "stacked monolayers of unlike semiconductors", "design": {"first": "SnSe2", "second": "WS2"}, "what": "The band offsets of one monolayer on another. The barrier for an electron is the second sheet's conduction edge less the first's, and for a hole the first's valence edge less the second's. Where a sheet's two faces are of different elements, the one named last faces the other sheet. A polar sheet's free structure may be given either way up. No sheet's stability was tested. Structures are Cartesian, in Å.", "method": "Each free sheet is relaxed in r²SCAN+rVV10 within its structure type, after a rough relaxation in PBEsol. Its band edges against the vacuum are HSE06's, with r²SCAN's shift by spin–orbit coupling. A slightly strained common cell, relaxed in r²SCAN+rVV10, adds the dipole that joining makes. It stands for a twisted or incommensurate stack, on which the spacing and binding depend. The sheets' mixing of states and screening of each other are left out, as are excitons, and an alloy is one ordered cell. All is in VASP, without spin polarisation.", "check_against_measurements": {"summary": "No barrier for electrons was scored against a measurement in this family. Five between dichalcogenides of Mo, W or Pt were missed by 0.07 eV on average (Baranowski 2017, Li 2021, Catanzaro 2023, Zhao 2024, Zhang 2025). The one that was found for another sheet, from MoS₂ into BN, is converted from two measurements for holes that disagree (Xing 2020, Huberich 2026), and the calculation is 1.3 eV under their mean. The barrier for holes failed its check, mostly through doubtful measurements that it missed by up to 2.8 eV, as from WSe₂ into SnS₂ (Zribi 2019). It was 0.4 to 0.5 eV too small into BN from three dichalcogenides (Ulstrup 2019, Sushko 2020, Magorrian 2022), and 0.4 too large from MoSe₂ into PbI₂ (Xiao 2020). From WS₂ into GaS it is 0.97 eV, against 0.58 for stoichiometric GaS and 0.92 for a sulphur-poor film (Lu 2021). The least change below is a guess from those misses. No binding energy was checked.", "properties": {"barrier for electrons": {"bar": "unchecked", "least_change_taken_as_resolved": "0.6 eV"}}, "failed": {"barrier for holes": "an error in a change of 1.12 eV, against a bar of 0.35 and 1.07 for predicting no change, mostly through three doubtful measurements among nine"}}, "first": {"name": "SnSe2", "formula": "SnSe2", "structure_type": "octahedra, like CdI₂", "edges_against_the_facing_vacuum_eV": {"r2SCAN": {"valence": -6.34, "conduction": -5.214}, "HSE06": {"valence": -6.574, "conduction": -5.08}, "HSE06_with_spin_orbit_shift": {"valence": -6.52, "conduction": -5.068}}, "edges_in_this_cell's_zone": ["Γ", "M"], "gap_eV": 1.452, "least_direct_gap_eV": 1.83, "vacuum_rise_from_far_to_facing_side_eV": -0.0, "before_relaxing": {"symbols": ["Se", "Sn", "Se"], "cell": [[3.7037, 0.0, 0.0], [-1.85185, 3.207498, 0.0], [0.0, 0.0, 16.922763]], "positions": [[-0.0, 2.138332, 7.0], [0.0, 0.0, 8.461381], [1.85185, 1.069166, 9.922763]]}, "relaxed": {"symbols": ["Se", "Sn", "Se"], "cell": [[3.819432, 0.0, 0.0], [-1.909716, 3.307725, 0.0], [0.0, 0.0, 17.158352]], "positions": [[-0.0, 2.20515, 7.0], [-0.0, 0.0, 8.579176], [1.909716, 1.102575, 10.158352]]}}, "second": {"name": "WS2", "formula": "WS2", "structure_type": "trigonal prisms, like MoS₂", "edges_against_the_facing_vacuum_eV": {"r2SCAN": {"valence": -5.894, "conduction": -3.929}, "HSE06": {"valence": -6.093, "conduction": -3.777}, "HSE06_with_spin_orbit_shift": {"valence": -5.878, "conduction": -3.834}}, "edges_in_this_cell's_zone": ["K", "K"], "gap_eV": 2.044, "least_direct_gap_eV": 2.044, "vacuum_rise_from_far_to_facing_side_eV": -0.0, "before_relaxing": {"symbols": ["S", "W", "S"], "cell": [[3.1702, 0.0, 0.0], [-1.5851, 2.745474, 0.0], [0.0, 0.0, 17.166287]], "positions": [[0.0, 1.830316, 7.0], [0.0, 0.0, 8.583144], [0.0, 1.830316, 10.166287]]}, "relaxed": {"symbols": ["S", "W", "S"], "cell": [[3.173337, 0.0, 0.0], [-1.586668, 2.74819, 0.0], [0.0, 0.0, 17.126216]], "positions": [[-0.0, 1.832127, 7.0], [-0.0, 0.0, 8.563108], [-0.0, 1.832127, 10.126216]]}}, "alignment": "type II, with electrons in SnSe₂ and holes in WS₂, 0.81 eV apart", "barriers_from_first_into_second_eV": {"electron": 1.232, "hole": -0.64}, "stack": {"principal_strains": [[-0.0007, -0.0007], [0.0007, 0.0007]], "spacing_A": 3.461, "rigid_binding_meV_per_A2": 15.14, "rise_of_second_sheet_by_the_dipole_eV": -0.002, "before_relaxing": {"symbols": ["Se", "Sn", "Se", "Se", "Sn", "Se", "Se", "Sn", "Se", "Se", "Sn", "Se", "Se", "Sn", "Se", "Se", "Sn", "Se", "Se", "Sn", "Se", "Se", "Sn", "Se", "Se", "Sn", "Se", "S", "W", "S", "S", "W", "S", "S", "W", "S", "S", "W", "S", "S", "W", "S", "S", "W", "S", "S", "W", "S", "S", "W", "S", "S", "W", "S", "S", "W", "S", "S", "W", "S", "S", "W", "S", "S", "W", "S"], "cell": [[11.449966, 0.0, 0.0], [-5.724983, 9.91596, 0.0], [0.0, 0.0, 23.623568]], "positions": [[0.0, 2.203547, 7.0], [0.0, 0.0, 8.579176], [1.908328, 1.101773, 10.158352], [-1.908327, 5.508867, 7.0], [-1.908328, 3.30532, 8.579176], [0.0, 4.407093, 10.158352], [-3.816655, 8.814187, 7.0], [-3.816655, 6.61064, 8.579176], [-1.908327, 7.712413, 10.158352], [3.816655, 2.203547, 7.0], [3.816655, 0.0, 8.579176], [5.724983, 1.101773, 10.158352], [1.908328, 5.508867, 7.0], [1.908328, 3.30532, 8.579176], [3.816655, 4.407093, 10.158352], [0.0, 8.814187, 7.0], [0.0, 6.61064, 8.579176], [1.908328, 7.712413, 10.158352], [7.633311, 2.203547, 7.0], [7.633311, 0.0, 8.579176], [9.541638, 1.101773, 10.158352], [5.724983, 5.508867, 7.0], [5.724983, 3.30532, 8.579176], [7.633311, 4.407093, 10.158352], [3.816656, 8.814187, 7.0], [3.816656, 6.61064, 8.579176], [5.724983, 7.712413, 10.158352], [6.475367, 5.255107, 16.623568], [6.91575, 7.034895, 15.06046], [6.475367, 5.255107, 13.497352], [7.356133, 2.204043, 16.623568], [7.796516, 3.983831, 15.06046], [7.356133, 2.204043, 13.497352], [2.511917, 9.068938, 16.623568], [8.677283, 0.932766, 15.06046], [2.511917, 9.068938, 13.497352], [3.392684, 6.017873, 16.623568], [3.833067, 7.797661, 15.06046], [3.392684, 6.017873, 13.497352], [4.27345, 2.966809, 16.623568], [4.713833, 4.746597, 15.06046], [4.27345, 2.966809, 13.497352], [-0.570766, 9.831704, 16.623568], [5.5946, 1.695532, 15.06046], [-0.570766, 9.831704, 13.497352], [0.310001, 6.78064, 16.623568], [0.750384, 8.560428, 15.06046], [0.310001, 6.78064, 13.497352], [1.190767, 3.729575, 16.623568], [1.63115, 5.509363, 15.06046], [1.190767, 3.729575, 13.497352], [2.071533, 0.67851, 16.623568], [2.511917, 2.458298, 15.06046], [2.071533, 0.67851, 13.497352], [-2.772683, 7.543406, 16.623568], [-2.332299, 9.323194, 15.06046], [-2.772683, 7.543406, 13.497352], [-1.891916, 4.492341, 16.623568], [-1.451533, 6.272129, 15.06046], [-1.891916, 4.492341, 13.497352], [10.438816, 1.441277, 16.623568], [-0.570766, 3.221065, 15.06046], [10.438816, 1.441277, 13.497352], [5.5946, 8.306172, 16.623568], [0.31, 0.17, 15.06046], [5.5946, 8.306172, 13.497352]]}, "relaxed": {"symbols": ["Se", "Sn", "Se", "Se", "Sn", "Se", "Se", "Sn", "Se", "Se", "Sn", "Se", "Se", "Sn", "Se", "Se", "Sn", "Se", "Se", "Sn", "Se", "Se", "Sn", "Se", "Se", "Sn", "Se", "S", "W", "S", "S", "W", "S", "S", "W", "S", "S", "W", "S", "S", "W", "S", "S", "W", "S", "S", "W", "S", "S", "W", "S", "S", "W", "S", "S", "W", "S", "S", "W", "S", "S", "W", "S", "S", "W", "S"], "cell": [[11.449966, 0.0, 0.0], [-5.724983, 9.91596, 0.0], [0.0, 0.0, 23.746517]], "positions": [[-0.000854, 2.203683, 7.000382], [-0.000251, 0.00032, 8.577564], [1.907083, 1.104427, 10.156256], [-1.908756, 5.509504, 7.000332], [9.540978, 3.306021, 8.57883], [-0.001117, 4.407105, 10.160886], [-3.816476, 8.814356, 7.000519], [-3.817105, 6.610066, 8.578211], [-1.905302, 7.713192, 10.158659], [3.816653, 2.203376, 7.000267], [3.817601, -3e-06, 8.578037], [5.72459, 1.104372, 10.161274], [1.908138, 5.508533, 7.000558], [1.908312, 3.305365, 8.578538], [3.817147, 4.408537, 10.161234], [0.000822, 8.814861, 7.000361], [8.1e-05, 6.610832, 8.579041], [1.907616, 7.711426, 10.161163], [7.633367, 2.203756, 7.0], [7.633794, 0.000504, 8.578871], [9.53806, 1.099489, 10.159502], [5.725015, 5.508045, 7.000172], [5.725182, 3.304863, 8.579009], [7.635209, 4.405631, 10.161782], [3.817204, 8.813762, 7.000441], [3.816464, 6.609946, 8.578725], [5.72661, 7.709729, 10.157037], [6.475656, 5.254692, 16.744625], [6.914729, 7.035373, 15.183978], [6.473115, 5.255353, 13.619], [7.356131, 2.204549, 16.744795], [7.796588, 3.983939, 15.181528], [7.356913, 2.204263, 13.616884], [2.511786, 9.068686, 16.745459], [8.677407, 0.933068, 15.182539], [2.512765, 9.070798, 13.619458], [3.392302, 6.017869, 16.74528], [3.832725, 7.79824, 15.183483], [3.392744, 6.018762, 13.618707], [4.273976, 2.96653, 16.745237], [4.713186, 4.746535, 15.181877], [4.274489, 2.96476, 13.619055], [-0.570686, 9.831553, 16.745894], [5.594954, 1.694766, 15.182245], [-0.571322, 9.830703, 13.62], [0.310349, 6.78069, 16.745047], [0.75058, 8.560331, 15.181956], [0.310115, 6.780579, 13.617681], [1.190958, 3.729754, 16.745375], [1.631015, 5.5093, 15.181807], [1.191934, 3.728301, 13.620304], [2.071481, 0.678447, 16.745957], [2.51261, 2.458031, 15.183758], [2.071334, 0.677045, 13.626667], [-2.773017, 7.543166, 16.745824], [-2.332278, 9.322158, 15.184357], [-2.77579, 7.542816, 13.623333], [-1.891916, 4.492356, 16.745641], [-1.451674, 6.271913, 15.182213], [-1.892307, 4.492287, 13.618196], [10.439305, 1.441614, 16.745733], [-0.570316, 3.221626, 15.18335], [10.441175, 1.442451, 13.62325], [5.594448, 8.306217, 16.746517], [0.310089, 0.170327, 15.185766], [5.593857, 8.308525, 13.626242]]}}, "run_times": ["r²SCAN+rVV10 relaxation of a free sheet in VASP, on 8×8 k-points (3 atoms): 211 s on 16 vCPUs (AMD EPYC).", "r²SCAN and HSE06 bands of a free sheet in VASP, on 12×12 k-points (3 atoms): 139 s on 16 vCPUs (Intel Xeon).", "r²SCAN bands of a free sheet with spin–orbit coupling in VASP, on 24×24 k-points (3 atoms): 206 s on 16 vCPUs (AMD EPYC).", "r²SCAN+rVV10 relaxation of a free sheet in VASP, on 10×10 k-points (3 atoms): 177 s on 16 vCPUs (AMD EPYC).", "r²SCAN and HSE06 bands of a free sheet in VASP, on 18×18 k-points (3 atoms): 328 s on 16 vCPUs (AMD EPYC).", "r²SCAN bands of a free sheet with spin–orbit coupling in VASP, on 36×36 k-points (3 atoms): 400 s on 16 vCPUs (AMD EPYC).", "r²SCAN+rVV10 search for the stack's spacing in VASP, on 2×2 k-points (66 atoms): 3,161 s on 60 vCPUs (Intel Xeon).", "r²SCAN+rVV10 relaxation of the stack in VASP, on 2×2 k-points (66 atoms): 1,223 s on 60 vCPUs (Intel Xeon).", "r²SCAN+rVV10 energy and dipole of the stack in VASP, on 2×2 k-points (66 atoms): 467 s on 60 vCPUs (Intel Xeon).", "r²SCAN+rVV10 energy and dipole of the stack's lower sheet in VASP, on 2×2 k-points (27 atoms): 291 s on 60 vCPUs (Intel Xeon).", "r²SCAN+rVV10 energy and dipole of the stack's upper sheet in VASP, on 2×2 k-points (39 atoms): 470 s on 60 vCPUs (Intel Xeon)."]}